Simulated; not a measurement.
{"formula": "Li(NH3)I", "space_group": "Cmc2_1", "property": "electronic permittivity and Born charges", "method": {"name": "HSE06 perturbation theory, with the ions held, on the structure from r²SCAN+rVV10", "program": "dft", "known_error": "In our tests of HSE06 on 19 crystals without moments, the electronic permittivity was typically 2% from the measured one, and at worst 35% too low, but no tested crystal was molecular or hydrogen-bonded."}, "notes": ["The indices and the reflectance, at normal incidence, hold well below the gap and above the vibrations, and the polarisability is by Clausius and Mossotti's relation. A single permittivity is a mean over directions, and the single index and the reflectance follow from the mean electronic permittivity. The principal indices are listed lowest first, and the birefringence is their spread.", "Tensors have x along a and y in the plane of a and b, and a Born tensor is that of the atom at its site's listed position, with a row for each direction of the field. An element's sites are numbered in the structure's order.", "The structure's stability wasn't tested in HSE06.", "The values leave out spin–orbit coupling.", "The remaining notes are on the crystal's structure and ground state.", "The gap in r²SCAN+rVV10 is typically 20 to 30% too narrow, by our tests.", "With spin–orbit coupling a gap in r²SCAN+rVV10 is usually too narrow, so it needn't be nearer the real one than the gap without."], "caution": "Some of these results are doubtful; see the notes after them.", "values": {"electronic_permittivity": 2.76, "refractive_index": 1.66, "principal_refractive_indices": [1.634, 1.661, 1.685], "birefringence": 0.051, "reflectance_below_the_gap": 0.062, "electronic_polarisability_Å3_per_formula_unit": 8.35, "electronic_permittivity_tensor": [[2.84, 0, 0], [0, 2.76, 0], [0, 0, 2.67]], "born_charges_e": [{"site": "Li", "mean": 1.02, "tensor": [[1.12, 0, 0], [0, 0.93, 0.18], [0, 0.19, 1.01]]}, {"site": "N", "mean": -0.85, "tensor": [[-0.75, 0, 0], [0, -0.97, 0.06], [0, 0.05, -0.84]]}, {"site": "H1", "mean": 0.3, "tensor": [[0.35, 0, 0], [0, 0.32, -0.01], [0, 0.07, 0.22]]}, {"site": "H2", "mean": 0.3, "tensor": [[0.24, -0.02, -0.07], [-0.06, 0.38, 0.02], [-0.03, -0.02, 0.27]]}, {"site": "I", "mean": -1.06, "tensor": [[-1.21, 0, 0], [0, -1.03, -0.05], [0, -0.05, -0.93]]}]}, "structure": {"cell": {"a": 4.523, "b": 14.207, "c": 5.894}, "sites": [["Li", "4a", 0, 0.1739, 0], ["N", "4a", 0, 0.0726, 0.235], ["H", "4a", 0, 0.1023, 0.3921], ["H", "8b", 0.179, 0.0292, 0.2305], ["I", "4a", 0, 0.3468, 0.2243]], "relaxed_in": "r²SCAN+rVV10", "starting_structure": "a calculated one from the Materials Project"}, "ground_state": {"method": "r²SCAN+rVV10", "program": "dft", "energy_above_hull_meV_per_atom": 0, "magnetic_order": "none"}, "notes_on_the_results": {"notes": ["Those differ slightly, which adds to the error of any difference between the runs, and can by itself fail a check.", "The field's first k-mesh was too coarse, so HSE06's response is from a finer one.", "Light that passes straight through the layers has indices of 1.634 and 1.685, which differ by 0.051.", "The remaining notes are on the crystal's structure and ground state.", "The crystal's relaxation began in space group P2_1 with 12 atoms in the primitive cell, and ended within 0.03 Å of the higher symmetry of space group Cmc2_1."]}, "run_times": {"this_property": ["HSE06 single point (12 atoms, 16 k-points): 12 s on 16 vCPUs (Intel Xeon).", "HSE06 DFPT permittivity and Born charges with their ground state (12 atoms, 16 k-points): 2.5 min on 16 vCPUs (Intel Xeon).", "HSE06 DFPT permittivity and Born charges with their ground state (12 atoms, 48 k-points, further k-points of its own for the field's response): 56 s on 16 vCPUs (AMD EPYC).", "Together these used 59 vCPU-minutes."]}}